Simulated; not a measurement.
{"formula": "Na2CePuS4", "space_group": "P2/m", "property": "magnetic ordering temperature, exchange couplings and magnons", "method": {"name": "r²SCAN linear response, with a classical Monte Carlo", "program": "The DFT code and UppASD 6.0.2", "known_error": "Our tests had too few crystals with such spins to give its error."}, "notes": ["These values belong to the calculated collinear order, which may well not be the real one, and another order would have others.", "Because of the f moments of Ce and Pu, none of the figures below is given as a value.", "The spins are turned slightly, with all the electrons free to relax, and the energy is mapped on E = −Σ J e·e over pairs of unit vectors, so a positive J favours parallel spins.", "The response is on a k-mesh of 64 points, with 172 empty bands and a smearing of 0.05 eV.", "The Curie–Weiss temperature is much rougher than an ordering temperature, and can have the wrong sign where couplings compete.", "The remaining notes are on the crystal's structure and ground state.", "r²SCAN leaves the 4f electron of trivalent Ce at the Fermi level, which can make an insulator a metal. A partly filled 4f shell has several states in r²SCAN, and a calculation can end in one that is up to 0.1 eV per atom above the lowest.", "A partly filled 5f shell has several states in r²SCAN, and a calculation can end in one that is up to 0.1 eV per atom above the lowest, with another gap and another ranking of the magnetic orders.", "r²SCAN puts the filled 5f levels of plutonium too high and the empty ones too low, so the real gap may be much wider than r²SCAN's.", "r²SCAN can choose the wrong magnetic order, or give one to a crystal that really has none."], "caution": "Some of these results are doubtful; see the notes after them.", "structure": {"cell": {"a": 7.01, "b": 4.123, "c": 7.172, "beta": 109.87}, "sites": [["Na", "1a", 0, 0, 0], ["Na", "1f", 0, 0.5, 0.5], ["Ce", "1e", 0.5, 0.5, 0], ["Pu", "1g", 0.5, 0, 0.5], ["S", "2m", 0.2659, 0, 0.7519], ["S", "2n", 0.2685, 0.5, 0.2599]], "relaxed_in": "r²SCAN", "starting_structure": "a calculated one from the Alexandria database"}, "values": {"neel_temperature_K": null}, "ground_state": {"method": "r²SCAN", "program": "dft", "energy_above_hull_meV_per_atom": 1, "magnetic_order": "antiferromagnetic"}, "notes_on_the_results": {"notes": ["In this calculation it is an insulator, with a gap of 0.39 eV. That is judged on a k-mesh, between whose points so narrow a gap may close. Its spins are Ce 1.00 and Pu 4.97 μB, with what they induce around them. Spin–orbit coupling is left out, and the functional describes the f moments of Ce and Pu badly, so what follows may be far from the truth.", "The chief couplings in meV, each with the first atom's number of such neighbours and how their spins lie: Ce–Ce +0.05 (2 at 4.12 Å, opposed); Pu–Pu +5.96 (2 at 4.12 Å, opposed); Ce–Pu +1.54 (4 at 4.14 Å, half opposed), +0.03 (4 at 7.01 Å, half opposed), +0.07 (4 at 7.15 Å, half opposed).", "All of one atom's couplings add up to: Ce 0.00, Pu −11.0 meV. In such a sum each counts as positive where it favours this order. The model fades them out between 7 and 14 Å, and each sum is of the faded ones, though the chief couplings are given whole. Pairs that the crystal's symmetry relates have different couplings in this order, which no Heisenberg model on a rigid lattice would give. The couplings are therefore averaged, and then add up to: Ce −0.38, Pu −11.4 meV. In the model, parallel spins lie 9.2 meV per spin below this order, with the structure held.", "Cooled in UppASD, the model ends in another collinear order, 9.2 meV per spin below this order. In that state the Pu–Pu pairs at 4.12 Å that are opposed in this order have a mean cosine of +1.00, and the Ce–Pu pairs at 4.14 Å that are opposed in this order have a mean cosine of +1.00. That is for the averaged couplings. With those that were calculated, a small turn lowers this order's energy markedly, so a canted state or another order may lie lower.", "In a classical Monte Carlo (UppASD) the cooled state orders at 26 K, against 57 K in mean field. That state isn't the collinear order that was calculated. Couplings from small turns may not hold so far from the calculated order, so they suggest only that turning some spins would lower it. In one direction its order has next to no stiffness, since its layers or chains are hardly coupled or since couplings cancel, and a lone layer or chain of such spins never quite orders. So the Monte Carlo's figure is only an estimate: the temperature at which the order spreads across the finite sample that was simulated, or across one of its layers. Whether and where the real crystal orders would depend on its anisotropy and on quantum fluctuations, which are left out. The Curie–Weiss temperature is +54 K for these classical spins.", "In our tests this response put near neighbours' couplings up to about 4 meV too far in favour of the order that it started from. With couplings as weak as these, that can decide whether the order is stable, and raise its temperature and its magnons' energies and speeds.", "With the same couplings, quantum spins that all had one S would have mean-field and Curie–Weiss temperatures (S + 1)/S times as large as these classical ones. But the model's moments differ in size, and if the real spins do too, no such factor holds.", "The remaining notes are on the crystal's structure and ground state.", "The ground state's moments on plutonium are the spins alone, without the orbital moments that spin–orbit coupling brings. The real moments on plutonium, and their order, may be quite different, or they may vanish."]}, "run_times": {"this_property": ["r²SCAN single point (16 atoms, 48 k-points, spin-polarised, light settings): 92 s on 16 vCPUs (Intel Xeon).", "r²SCAN single point with exchange couplings (16 atoms, 4×4×4 k-mesh, spin-polarised): 12 min on 32 vCPUs (Intel Xeon).", "UppASD, classical Heisenberg Monte Carlo temperature scan with the model's ground state (4 spins and 204 couplings per cell, supercells of some thousands of spins): 24 s on 16 vCPUs (Intel Xeon).", "Together these used 7.0 vCPU-hours."]}}